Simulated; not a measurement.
{"formula": "MgZrIn", "space_group": "P6_3/mmc", "property": "relaxed structure and formation energy", "method": {"name": "r²SCAN", "program": "dft", "known_error": "On alloys and other crystals with few anions or none in our tests, it missed measured formation enthalpies by 0.05 eV per atom and volumes by 1.5% on average. Its competing phases and elements may have used any of our builds. Put on one zero, their energies agreed within 0.13 meV per atom in nine of ten, but about one magnetic run in fifty ended in another state."}, "notes": ["A learned potential took the relaxation's first steps, and DFT finished it. No distortion of lower symmetry was looked for, except any that an order of spins or orbitals brings, so the crystal may be unstable against one.", "The hull is built from a list of measured and predicted phases of these elements, in the same method. Most of those were relaxed by a learned potential and then loosely by DFT, which in a few left the potential's cell as it was.", "In our tests the cohesive energies of 22 transition metals missed by 0.4 eV per atom on average, and a compound carries its elements' errors in proportion.", "The states at the Fermi level are averaged over about 0.1 eV.", "The formation energy is relative to hcp Mg, ω-Zr (lower in r²SCAN than its usual form) and tetragonal In."], "structure": {"cell": {"a": 4.807, "c": 6.475}, "sites": [["Mg", "2c", "1/3", "2/3", 0.25], ["Zr", "2a", 0, 0, 0], ["In", "2d", "1/3", "2/3", 0.75]], "relaxed_in": "r²SCAN", "before_relaxation": {"source": "a calculated one from the Alexandria database", "space_group": "P6_3/mmc", "cell": {"a": 4.827, "c": 6.5}, "sites": [["Mg", "2c", "1/3", "2/3", 0.25], ["Zr", "2a", 0, 0, 0], ["In", "2d", "1/3", "2/3", 0.75]]}}, "values": {"formation_energy_eV_per_atom": -0.286, "energy_above_hull_meV_per_atom": 35, "cohesive_energy_eV_per_atom": 3.55, "band_gap_eV": 0.0, "states_at_fermi_level_per_eV_per_atom": 0.39, "unenhanced_sommerfeld_coefficient_mJ_per_K2_per_mol_of_atoms": 0.91, "density_g_per_cm3": 5.9, "volume_Å3_per_atom": 21.6, "magnetic_order": "none", "dimensions_of_bonding": 3, "is_polar": false, "nearest_neighbours_Å": {"Mg–In": 2.78, "Mg–Zr": 3.21}, "neighbours": {"Mg": "5 In (3 at 2.78 and 2 at 3.24 Å) and 6 Zr at 3.21 Å", "Zr": "6 Mg at 3.21 Å, 6 In at 3.21 Å and 2 Zr at 3.24 Å", "In": "5 Mg (3 at 2.78 and 2 at 3.24 Å) and 6 Zr at 3.21 Å"}, "lowest_mixture_of_other_formulas": [{"formula": "Mg3Zr2In3", "space_group": "Pmmm", "share_of_atoms": 0.444, "formation_energy_eV_per_atom": -0.338, "structure_is_by_analogy": true}, {"formula": "Mg2ZrIn", "space_group": "P4/mmm", "share_of_atoms": 0.333, "formation_energy_eV_per_atom": -0.262, "structure_is_from": "Alexandria"}, {"formula": "Zr5In3", "space_group": "I4/mcm", "share_of_atoms": 0.222, "formation_energy_eV_per_atom": -0.375, "structure_is_by_analogy": true}], "energy_above_that_mixture_meV_per_atom": 35}, "notes_on_the_results": {"notes": ["Another structure of this formula, one from OQMD in space group Amm2, lies 14 meV per atom below the crystal. That structure has a formation energy of −0.300 eV per atom and 21.8 Å³ per atom, and is listed with 6 atoms in its primitive cell. On its own mesh of k-points, that structure's gap is zero in r²SCAN.", "No lower state came from starting with parallel or opposed spins."]}, "run_times": {"relaxation_and_ground_state": ["The learned potential PET-MAD, first guess at the structure, which DFT may not use (6 atoms): 9 s on 4 vCPUs (AMD EPYC).", "r²SCAN single point, 8 runs: from 7 s (6 atoms, 384 k-points, light settings) to 20 s (12 atoms, 192 k-points, spin-polarised, light settings) on 4 vCPUs (Intel Xeon), summing to 1.7 min.", "r²SCAN single point, 3 runs (12 atoms, 192 k-points, spin-polarised, light settings): 4 to 14 s each on 16 vCPUs, summing to 29 s.", "r²SCAN relaxation (6 atoms, 384 k-points, 3 steps): 13 s on 4 vCPUs (Intel Xeon).", "r²SCAN single point with band energies (6 atoms, 384 k-points, bands at 152 k-points): 16 s on 4 vCPUs (Intel Xeon).", "Together these used 17 vCPU-minutes."]}}